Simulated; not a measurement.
{"formula": "LiSiB6", "space_group": "Cmce", "property": "large polarons", "method": {"name": "r²SCAN, by Fröhlich's model and Feynman's solution of it, from the band masses, the Born charges and the vibrations at Γ", "program": "dft", "known_error": "In our tests on six simple semiconductors and halides, the electrons' coupling lay within 20% of the value that follows from measurements in five (listed by Devreese, arXiv:cond-mat/0004497) and was half of it in CuCl (whose measured phonon we took from memory), and holes, edges of d or f bands and compounds of Pb, Bi or Po weren't tested."}, "notes": ["Masses are in electron masses, at the polar phonons' energy from each band edge, and α is the Fröhlich coupling. The model leaves out short-range forces, which can trap a carrier whatever its α.", "Here k is in the reciprocal vectors of the cell that is given.", "The remaining notes are on the crystal's structure and ground state.", "The gap in r²SCAN is typically 20 to 30% too narrow, by our tests."], "values": {"electron_frohlich_coupling": 0.514, "electron_polaron_binding_meV": 19, "electron_polaron_mass_m_e": 0.61, "hole_frohlich_coupling": 0.814, "hole_polaron_binding_meV": 31, "hole_polaron_mass_m_e": 1.6, "mean_longitudinal_polar_phonon_meV": 36}, "structure": {"cell": {"a": 6.102, "b": 10.983, "c": 8.411}, "sites": [["Li", "8f", 0, 0.1738, 0.1603], ["Si", "8f", 0, 0.1658, 0.8798], ["B", "8f", 0, 0.1007, 0.6506], ["B", "8f", 0, 0.152, 0.4439], ["B", "16g", 0.1591, 0.0393, 0.3344], ["B", "16g", 0.2344, 0.0793, 0.5315]], "relaxed_in": "r²SCAN", "starting_structure": "a calculated one from the Materials Project"}, "ground_state": {"method": "r²SCAN", "program": "dft", "energy_above_hull_meV_per_atom": 0, "magnetic_order": "none"}, "notes_on_the_results": {"notes": ["ε∞ is 7.86 and ε₀ is 11.0, and 1/ε∞ − 1/ε₀, as a mean over directions, is 0.0351. The longitudinal polar modes that screen most lie between 20 and 69 meV. One mean stands for them only roughly.", "Electrons, at a point near k = (0.17, 1, 0): the conductivity mass is 0.55, and α uses ⟨√m⟩² = 0.56. Summed over the polar modes, α is 0.51, and with a mean phonon of 37 meV the length √(ħ/2mω) is 13.6 Å. The polaron is bound by 19.0 meV, and its mass is 0.61.", "Holes, at a point near k = (0.03, 0.25, 0.04): the conductivity mass is 1.3, and α uses ⟨√m⟩² = 1.5. Summed over the polar modes, α is 0.81, and with a mean phonon of 37 meV the length √(ħ/2mω) is 8.2 Å. The polaron is bound by 30.7 meV, and its mass is 1.6. With the band's anisotropy, the coupling is taken to add to the polaron's mass as α = 1.03 would in a round band. By direction and band, the masses run from about 0.89 to 5.6 or more, so one mass stands for them only roughly."]}, "run_times": {"this_property": ["r²SCAN DFPT Γ-point phonons, permittivity and Born charges with their ground state (32 atoms, 72 k-points, further k-points of its own for the field's response): 59 s on 16 vCPUs (AMD EPYC).", "r²SCAN single point with band energies, 2 runs (32 atoms, 45 k-points): 11 s (bands at 99 k-points) and 19 s (bands at 393 k-points) on 16 vCPUs (AMD EPYC).", "r²SCAN single point with band energies, 2 runs (32 atoms, 45 k-points, bands at 1 k-point): 8 s each on 4 vCPUs (AMD EPYC).", "Together these used 25 vCPU-minutes."]}}